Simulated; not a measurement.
{"formula": "Eu3NpO7", "space_group": "P-1", "property": "band gap", "method": {"name": "HSE06, without phonons or spin–orbit coupling", "program": "dft"}, "notes": ["HSE06 exaggerates a metal's splitting of the spins, and can make a half-metal of one that really has no such gap, or no moments.", "The calculation keeps the crystal's symmetry, so it could miss a gap that needs orbitals or charges to order, or atoms to pair.", "The remaining notes are on the crystal's structure and ground state.", "r²SCAN can make the volume of a compound of divalent Eu 5% too small. It also binds trivalent Eu too weakly, by about 0.6 eV for each Eu atom beyond its usual error, in our test against measurement.", "A partly filled 5f shell has several states in r²SCAN, and a calculation can end in one that is up to 0.1 eV per atom above the lowest, with another gap and another ranking of the magnetic orders.", "The ground state's moments on neptunium are the spins alone, without the orbital moments that spin–orbit coupling brings. The real moments on neptunium, and their order, may be quite different, or they may vanish.", "r²SCAN can give a metal moments that are too large, or that the real one lacks, and can choose the wrong order."], "caution": "Some of these results are doubtful; see the notes after them.", "values": {"band_gap_eV": 0.0, "gap_of_one_spin_eV": 4.04}, "structure": {"cell": {"a": 6.592, "b": 6.651, "c": 7.978, "alpha": 89.69, "beta": 72.7, "gamma": 81.81}, "sites": [["Eu", "2i", 0.003, 0.5389, 0.2482], ["Eu", "2i", 0.4656, 0.2772, 0.3803], ["Eu", "2i", 0.4837, 0.2626, 0.8864], ["Np", "1a", 0, 0, 0], ["Np", "1b", 0, 0, 0.5], ["O", "2i", 0.0604, 0.2842, 0.0175], ["O", "2i", 0.0669, 0.29, 0.4536], ["O", "2i", 0.0937, 0.8867, 0.2251], ["O", "2i", 0.3078, 0.9336, 0.4722], ["O", "2i", 0.3281, 0.9368, 0.8795], ["O", "2i", 0.3566, 0.4345, 0.6659], ["O", "2i", 0.3603, 0.4481, 0.1554]], "relaxed_in": "r²SCAN", "starting_structure": "a guess, made by putting other elements into another crystal's structure, and relaxing or resizing it with learned potentials"}, "ground_state": {"method": "r²SCAN", "program": "dft", "energy_above_hull_meV_per_atom": 0, "band_gap_eV": 0.0, "magnetic_order": "ferrimagnetic"}, "notes_on_the_results": {"notes": ["The bands touch, cross or nearly do, so any gap is under 0.05 eV.", "The band edges aren't followed once the gap has closed, so how far the bands overlap or have crossed is unknown.", "It is a half-metal in HSE06: the minority spin has a gap of 4.04 eV, with the Fermi level about 3.0 eV above the gap's lower edge.", "The moments change markedly in HSE06: one on Np is 1.03 μB and has turned over, against 0.88 μB in r²SCAN.", "In r²SCAN it is a half-metal too.", "The remaining notes are on the crystal's structure and ground state.", "Its Eu has a moment of about 6 μB, which marks it as trivalent, or nearly so. The real trivalent ion has no moment in its ground state, since its orbital moment, which is left out here, cancels its spin. r²SCAN also puts its one empty majority-spin 4f level at or just above the Fermi level, which closes any real gap or makes it far too narrow.", "The ground state's Fermi level lies less than 0.1 eV above a gap of about 0.3 eV, with 2 electrons between them for every 22 atoms. r²SCAN puts europium's filled 4f states too high, which often closes a gap, and then makes its magnetic order unreliable. In that functional the crystal's electrons nearly fill whole bands, so the real one may well be a semiconductor. r²SCAN puts the filled 5f levels of neptunium too high and the empty ones too low, which can close a gap, and then makes its magnetic order unreliable. Such salts are usually insulators, so the real crystal may well have a gap."], "on_the_method": {"known_error": "In our tests HSE06 and r²SCAN disagreed on which magnets are half-metals, as on Co₂MnSi and Co₂FeSi, and we have no test of one spin's gap against measurement."}}, "run_times": {"this_property": ["HSE06 single point with band energies, 3 runs (22 atoms, 48 k-points, bands at 14 k-points, spin-polarised): 42 min to 1.8 h each on 32 vCPUs (Intel Xeon), summing to 3.2 h.", "PBEsol+U single point, 3 runs (22 atoms, 12 k-points, spin-polarised): 2.8 to 4.2 min each on 4 vCPUs (Intel Xeon), summing to 9.9 min.", "PBEsol+U search for the lowest filling of the orbitals (22 atoms, 12 k-points, spin-polarised, light settings): 11 min on 4 vCPUs (Intel Xeon).", "HSE06 single point with band energies, with its SCF unconverged, 4 runs (22 atoms, 48 k-points, bands at 14 k-points, spin-polarised): 4.5 to 8.7 min each on 32 vCPUs (Intel Xeon), summing to 25 min.", "Together these used 116 vCPU-hours."]}}